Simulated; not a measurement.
{"formula": "Ge", "space_group": "Fd-3m", "property": "a dopant's or impurity's charge states, levels and formation energy", "of": {"defect": "Gd on Ge's site"}, "series": ["Guests on Ge's site in Ge (Fd-3m)", "Gd on Ge's site in different crystals"], "results": {"r²SCAN": {"method": {"name": "r²SCAN supercell at one k-point, searched from several starting structures in PBEsol, corrected for its size, and set against HSE06's band edges, with the energies of the states that are stable or nearly so from a larger supercell of 128 atoms at four k-points, with the 4f electrons of Gd held in the core, as many as Gd³⁺ has", "program": "VASP 6.6.1 for the supercells and the alignment of the band edges, and our DFT code for the host's permittivities, gap in HSE06 and competing phases, with our own scripts for the search, the relaxations and the size correction", "known_error": "As it's run here, 23 levels of single acceptors were 0.20 eV from measured ones on average, or 48% of their mean depth, and mostly too deep. It gave no value for 1 more, which may be the harder ones. For impurities of all sorts it missed our pass mark in Ge, since it lacked over a fifth of the levels and it often mistook the change from one guest to another: 29 levels were 24% of the gap off on average, and mostly too high. The tests of the method as it's run here weren't blind: the calculation, and our rules for which values count, were refined after results on those cases had been seen, though nothing was fitted to them. With earlier builds and no larger supercell, a blind test missed our pass mark on 15 acceptors, whose depths were 0.20 eV from measured ones on average (75% of the mean depth), and mostly too large. Any level at which the 4f shell of Gd gains or loses an electron is missing, and so is any charge that needs one. Formation energies were checked only for 8 interstitial 3d metals in Si, and were 0.43 eV (16%) from measured ones on average, and mostly too low.", "formation_energies": "They are VASP's, all lowered by 0.03 eV, which is our DFT code's difference from it on single points at a charge of −1, each with its own elements. That is because VASP's PAW files here are lighter."}, "values": {"host_band_gap_in_HSE06_eV": 0.76, "stable_charges": [1, -1], "further_charges_may_be_stable": true, "transition_levels": [{"charges": "+1/-1", "above_valence_band_eV": 0.11, "below_conduction_band_eV": 0.65}], "formation_energy_with_fermi_level_at_valence_band_top_eV": {"+1": 1.46, "0": 1.63, "-1": 1.67}, "formation_energy_with_fermi_level_in_mid_gap_eV": 1.29, "growth_for_these_energies": {"chemical_potentials_from_elements_at_0_K_eV": {"Gd": 0.0, "Ge": 0.0}}}, "bader_charges": {"method": "Bader's partition of r²SCAN's density in our DFT code, on VASP's structures and spins, in units of e. They are usually much smaller than formal charges.", "by_the_cell's_charge": {"+1": {"guest": 1.52, "atom_that_it_replaces": 0.0, "nearest_neighbours": [{"element": "Ge", "count": 5, "mean_charge": -0.21, "in_the_perfect_crystal": 0.0}]}, "−1": {"guest": 1.56, "atom_that_it_replaces": 0.0, "nearest_neighbours": [{"element": "Ge", "count": 7, "mean_charge": -0.24, "in_the_perfect_crystal": 0.0}]}}}, "second_code": {"method": "Our DFT code repeated the stable states in r²SCAN as single points on VASP's structures and spins, with its own PAW files and its own energies of the elements. It then searched each for a lower electronic state, with the spin free and the atoms held. The structures, the band edges, any change in a larger supercell and any hydrogen-like estimate are taken from the first calculation, so those aren't checked.", "levels_above_valence_band": {"(+1/−1)": {"VASP_eV": 0.11, "dft_eV": 0.1, "difference_as_percent_of_the_gap": -0.4}}, "formation_energy_from_the_elements_in_mid_gap": {"VASP_eV": 1.32, "dft_eV": 1.29, "difference_as_percent": -2.4}, "search_by_charge": {"+1": "It found no state more than 0.05 eV lower.", "−1": "It found no state more than 0.05 eV lower."}}}, "HSE06": {"method": {"name": "HSE06 supercell at one k-point, with the atoms relaxed from where r²SCAN left them after a search in PBEsol, and corrected for its size, with r²SCAN's changes of energy in a larger supercell of 128 atoms at four k-points, with the 4f electrons of Gd held in the core, as many as Gd³⁺ has", "program": "Our DFT code, after the semilocal runs in VASP 6.6.1, with our own scripts for the search, the relaxations and the size correction", "known_error": "As it's run here, 22 levels of single acceptors were 0.12 eV from measured ones on average, or 29% of their mean depth. It gave no value for 2 more, which may be the harder ones. For impurities of all sorts it missed our pass mark in Ge, since it lacked over a fifth of the levels and it often mistook the change from one guest to another: 30 levels were 24% of the gap off on average, and mostly too high. The tests of the method as it's run here weren't blind: the calculation, and our rules for which values count, were refined after results on those cases had been seen, though nothing was fitted to them. Any level at which the 4f shell of Gd gains or loses an electron is missing, and so is any charge that needs one."}, "values": {"host_band_gap_eV": 0.76, "stable_charges": [1, 0, -1], "transition_levels": [{"charges": "+1/0", "above_valence_band_eV": 0.04, "below_conduction_band_eV": 0.72}, {"charges": "0/-1", "above_valence_band_eV": 0.13, "below_conduction_band_eV": 0.63}]}}, "DD-RSH-CAM": {"method": {"name": "DD-RSH-CAM supercell at one k-point, with the atoms relaxed from where r²SCAN left them after a search in PBEsol, and corrected for its size, with r²SCAN's changes of energy in a larger supercell of 128 atoms at four k-points, with the 4f electrons of Gd held in the core, as many as Gd³⁺ has", "program": "Our DFT code, after the semilocal runs in VASP 6.6.1, with our own scripts for the search, the relaxations and the size correction", "known_error": "As it's run here, 20 levels of single acceptors were 0.53 eV from measured ones on average, or 122% of their mean depth, and mostly too deep. We count that as a miss. It gave no value for 4 more, which may be the harder ones. For impurities of all sorts it missed our pass mark in Ge, since it lacked over a fifth of the levels and it often mistook the change from one guest to another: 30 levels were 23% of the gap off on average, and mostly too high. The tests of the method as it's run here weren't blind: the calculation, and our rules for which values count, were refined after results on those cases had been seen, though nothing was fitted to them. Any level at which the 4f shell of Gd gains or loses an electron is missing, and so is any charge that needs one."}, "values": {"host_band_gap_eV": 0.71, "stable_charges": [1, 0, -1], "transition_levels": [{"charges": "+1/0", "above_valence_band_eV": 0.0, "below_conduction_band_eV": 0.71, "doubt": "One of its states may have a widely spread carrier, so it is less sure"}, {"charges": "0/-1", "above_valence_band_eV": 0.11, "below_conduction_band_eV": 0.6, "doubt": "Its hole may be widely spread, which in so small a cell makes it too deep"}]}}}, "formation_energy_from_the_elements_in_mid_gap": {"about": "The guest comes from its element at 0 K, and any atom that it replaces returns to its own, so no compound limits their chemical potentials. The Fermi level is in the middle of HSE06's gap, and each method has its own lowest charge there. The elements have r²SCAN's structures and magnetic orders in each method, but for weak moments and moves worth under 0.05 eV, and any change that r²SCAN found in a larger supercell is added in each. Unless it's noted otherwise, the r²SCAN and rev-vdW-DF2 values are VASP's, shifted by our DFT code's difference from it on single points in r²SCAN. The HSE06 value comes from the same code and supercells as its levels, with no dispersion forces. The rev-vdW-DF2 value comes from single points in VASP on r²SCAN's structures and spins, at each charge within 0.5 eV of the lowest in r²SCAN. HSE06's and rev-vdW-DF2's formation energies haven't been checked against measurements. The 4f electrons of Gd are held in the core, in the metal too, which may move all these values alike by some tenths of an eV.", "r²SCAN": {"program": "VASP, shifted towards our DFT code", "charge": -1, "energy_eV": 1.29}, "HSE06": {"program": "our DFT code", "charge": -1, "energy_eV": 1.41, "by_charge_with_fermi_level_at_valence_band_top_eV": {"+1": 1.61, "0": 1.65, "−1": 1.78}}, "rev-vdW-DF2": {"program": "VASP, shifted towards our DFT code", "charge": -1, "energy_eV": 0.88}, "agreement": {"on_the_sign": "they agree", "spread_eV": 0.53, "spread_as_percent_of_the_mean_size": 44}}, "explaining_quantities": {"about": "These are for the first supercell, and the charges that came out stable, except those whose energy is only an estimate. Each functional relaxes from the last one's structure, and stops once it's predicted to gain under 8 meV more (16 in r²SCAN, after its first step), so distances may be a few hundredths of an Å off its own minimum, or still the last one's. One k-point can split bonds that should be equal, by as much as 6% for a soft centre in a narrow gap, and so a splitting of that size doesn't show a real distortion. A guest's move off its site may be false too. Orbitals are Kohn–Sham ones at the supercell's one k-point, which misses the band edges, and count from that functional's own valence-band top with no correction for the cell's charge, so they aren't transition levels. The nearest atoms needn't all be bonded.", "host_band_edges_on_r²SCAN's_structure_with_the_mean_potentials_aligned": {"r²SCAN": {"valence_band_top_eV": 0.0, "conduction_band_bottom_eV": 0.39}, "HSE06": {"valence_band_top_eV": -0.14, "conduction_band_bottom_eV": 0.62}}, "host_static_permittivity_in_r²SCAN_principal_values": [17.6, 17.6, 17.6], "r²SCAN": {"moments_and_shares": "within VASP's atomic spheres", "nearest_atoms_of_the_replaced_atom_Å": {"Ge": [2.45, 2.45, 2.46, 2.46]}, "by_charge": {"+1": {"nearest_atoms_Å": {"Ge": [2.72, 2.81, 2.92, 2.94, 3.32, 3.33]}, "guest_off_its_site_Å": 1.19, "largest_move_of_a_host_atom_Å": 1.03, "the_cell's_moment_μB": 0, "highest_filled_orbital": {"eV": -0.43, "percent_on_the_guest": 2}, "lowest_empty_orbital": {"eV": 0.53, "percent_on_the_guest": 10}}, "-1": {"nearest_atoms_Å": {"Ge": [2.78, 2.88, 2.88, 2.99, 3.15, 3.17, 3.33]}, "guest_off_its_site_Å": 1.14, "largest_move_of_a_host_atom_Å": 1.63, "the_cell's_moment_μB": 0, "highest_filled_orbital": {"eV": -0.16, "percent_on_the_guest": 7}, "lowest_empty_orbital": {"eV": 0.88, "percent_on_the_guest": 25}}}}, "HSE06": {"moments_and_shares": "Hirshfeld's and Voronoi's, in our DFT code", "nearest_atoms_of_the_replaced_atom_Å": {"Ge": [2.45, 2.45, 2.46, 2.46]}, "by_charge": {"+1": {"nearest_atoms_Å": {"Ge": [2.73, 2.81, 2.93, 2.94, 3.32, 3.33]}, "guest_off_its_site_Å": 1.19, "largest_move_of_a_host_atom_Å": 1.01, "the_cell's_moment_μB": 0, "highest_filled_orbital": {"eV": -0.5, "percent_on_the_guest": 1}, "lowest_empty_orbital": {"eV": 0.86, "percent_on_the_guest": 5}}, "0": {"nearest_atoms_Å": {"Ge": [2.75, 2.87, 2.91, 2.91, 3.24, 3.24]}, "guest_off_its_site_Å": 1.13, "largest_move_of_a_host_atom_Å": 1.32, "the_cell's_moment_μB": 1, "moment_on_the_guest_μB": 0.06, "highest_filled_orbital": {"eV": 0.03, "percent_on_the_guest": 5}, "lowest_empty_orbital": {"eV": 0.57, "percent_on_the_guest": 5}}, "-1": {"nearest_atoms_Å": {"Ge": [2.79, 2.89, 2.9, 2.97, 3.14, 3.16, 3.33]}, "guest_off_its_site_Å": 1.16, "largest_move_of_a_host_atom_Å": 1.63, "the_cell's_moment_μB": 0, "highest_filled_orbital": {"eV": -0.19, "percent_on_the_guest": 4}, "lowest_empty_orbital": {"eV": 1.2, "percent_on_the_guest": 18}}}}, "DD-RSH-CAM": {"moments_and_shares": "Hirshfeld's and Voronoi's, in our DFT code", "nearest_atoms_of_the_replaced_atom_Å": {"Ge": [2.45, 2.45, 2.46, 2.46]}, "by_charge": {"+1": {"nearest_atoms_Å": {"Ge": [2.74, 2.81, 2.93, 2.93, 3.3, 3.31, 3.42, 3.43]}, "guest_off_its_site_Å": 1.22, "largest_move_of_a_host_atom_Å": 1.03, "the_cell's_moment_μB": 0, "highest_filled_orbital": {"eV": -0.46, "percent_on_the_guest": 1}, "lowest_empty_orbital": {"eV": 0.79, "percent_on_the_guest": 5}}, "0": {"nearest_atoms_Å": {"Ge": [2.76, 2.87, 2.92, 2.92, 3.22, 3.22]}, "guest_off_its_site_Å": 1.17, "largest_move_of_a_host_atom_Å": 1.35, "the_cell's_moment_μB": 1, "moment_on_the_guest_μB": 0.07, "highest_filled_orbital": {"eV": 0.04, "percent_on_the_guest": 5}, "lowest_empty_orbital": {"eV": 0.5, "percent_on_the_guest": 5}}, "-1": {"nearest_atoms_Å": {"Ge": [2.79, 2.89, 2.89, 2.97, 3.12, 3.14, 3.32]}, "guest_off_its_site_Å": 1.18, "largest_move_of_a_host_atom_Å": 1.64, "the_cell's_moment_μB": 0, "highest_filled_orbital": {"eV": -0.18, "percent_on_the_guest": 4}, "lowest_empty_orbital": {"eV": 1.05, "percent_on_the_guest": 19}}}}}, "structure": {"host": {"relaxed_in": "r²SCAN", "relaxed_by": "our DFT code", "origin_choice": 2, "cell": {"a": 5.676}, "sites": [["Ge", "8a", 0.125, 0.125, 0.125]], "starting_structure": "a measured one from the Crystallography Open Database"}, "defect_in_r²SCAN": {"supercell_vectors_Å": [[8.515, -8.515, 0.0], [8.515, 0.0, 8.515], [0.0, -8.515, 8.515]], "the_16_nearest_atoms_from_the_guest_by_charge_Å": {"+1": [["Ge", 1.91, -1.93, 0.2], ["Ge", -1.95, 1.93, 0.62], ["Ge", 1.33, 1.07, -2.37], ["Ge", -1.1, -1.35, -2.36], ["Ge", 0.11, 2.84, 1.71], ["Ge", -2.85, -0.12, 1.71], ["Ge", 3.04, -0.22, 1.62], ["Ge", 0.19, -3.05, 1.62], ["Ge", 1.51, 1.2, 2.97], ["Ge", -1.23, -1.53, 2.97], ["Ge", -2.71, 2.7, -1.51], ["Ge", 2.93, 2.63, -1.25], ["Ge", -2.65, -2.95, -1.25], ["Ge", 1.58, 4.11, 0.19], ["Ge", -4.13, -1.59, 0.19], ["Ge", 0.14, -0.15, 4.49]], "-1": [["Ge", -1.9, 1.97, 0.44], ["Ge", -1.69, -0.75, -2.21], ["Ge", 0.78, 1.73, -2.17], ["Ge", 1.86, -1.81, 1.5], ["Ge", -0.56, -2.34, 2.03], ["Ge", 2.37, 0.62, 2.01], ["Ge", 2.27, -2.24, -0.97], ["Ge", -3.34, 0.61, 1.93], ["Ge", -0.56, 3.41, 1.93], ["Ge", -1.96, -0.83, 3.36], ["Ge", 0.87, 2.02, 3.37], ["Ge", -3.28, -2.26, -0.97], ["Ge", 2.3, 3.33, -0.97], ["Ge", -1.93, -3.71, 0.5], ["Ge", 3.76, 1.98, 0.5], ["Ge", -0.53, -2.28, -3.73]]}}}, "notes": {"on all the methods": ["Charges from +1 to −3 were calculated, in a supercell of 54 atoms whose images lie 12.0 Å apart. There, at one mean-value k-point, away from Γ, VASP relaxed 72 defect structures with PBEsol, and then, with r²SCAN, the best at each charge that the defect held. A relaxation stops, often at its first step in the second functional, once it is predicted to gain under 4 meV more in the first or 8 meV in the second (16 after its first step), and that gain is counted. One that runs out of steps may have up to 50 meV left. The size correction (after Kumagai and Oba) uses a static permittivity of 17.6. Across a direct gap of only 0.35 eV that permittivity may be too large, and so the correction too small. Of the structures in PBEsol, 48 began from random distortions, at charges of +1, 0, −1 and −2, and three of these came to no usable end. Where PBEsol left other forms near the best there, the lowest few were relaxed in r²SCAN too. Last, five in PBEsol began from the best structure of a nearby charge. That stage found no clearly lower state that is counted. Since the first supercell's size can decide between close structures, two more of them, at charges of 0 and −1, were relaxed in r²SCAN in a larger one too. No clearly lower state came of that. Its best at −3 was so far from stable in PBEsol that it was taken no further.", "The 4f electrons of Gd are held in the core, so any band edge, level or trapping that they would bring is left out.", "At a charge of +1 and 0 the larger supercell changed the energy by far more than is usual, so the two cells may have relaxed to different structures, and the energies and levels there are less sure.", "Only the nearest neighbours are listed, so longer bonds may be left out.", "Every value leaves out spin–orbit coupling, which in r²SCAN narrows the host's gap by 0.09 eV (26%).", "The host was relaxed with its symmetry kept. On a coarser k-mesh that both codes took, VASP's gap with the supercell's PAW files differs from our DFT code's in HSE06 by −0.033 eV (−4.3%), and in DD-RSH-CAM by −0.028 eV (−4.0%).", "DD-RSH-CAM's share of exact exchange comes from the electronic permittivity in r²SCAN, and wasn't made self-consistent. Fitted to the screening in the random-phase approximation on r²SCAN's bands, its inverse range is 1.20 Å⁻¹.", "On r²SCAN's lattice Ge's conduction-band bottom lies at Γ in r²SCAN, and in HSE06 the valleys at Γ and L are level to within 0.01 eV. A shallow donor's estimate takes the mass at Γ, which is much lighter, so it is too shallow.", "The search can still miss a lower structure. In 91 settled defects of a random sample, twelve further random starting structures at each charge that they held lowered the least energy at some Fermi level by over 0.1 eV in 11, in r²SCAN's first supercell. The median of those falls was 0.4 eV (17% of the gap), and the largest 1.9 eV. Counting unstable charges too, 27 of 424 states fell by over 0.1 eV. This record's values include no such further random structures.", "To scale any error here, 0.1 eV is 13% of this crystal's gap in HSE06. The tests and other runs of ours that the methods' notes cite mostly used earlier builds of the programs."], "on r²SCAN": ["Aligned by the mean electrostatic potential, HSE06's valence-band top lies 0.14 eV below r²SCAN's, and its conduction-band bottom 0.23 eV above r²SCAN's, whose gap is 0.39 eV with the supercell's settings. Unless it is said below, a deep level stays put while those edges move, so its depth changes by that edge's shift.", "With r²SCAN, VASP also relaxed the states that are stable or nearly so in a larger supercell, of 128 atoms whose images lie 16.1 Å apart, and corrected them likewise. That changed their energies by +0.90 eV at +1, +0.56 eV at 0 and +0.47 eV at −1. In that cell they and the perfect crystal were last relaxed with four k-points in place of one, which by itself changed their energies by up to 0.46 eV, except that a state with a trapped or a widely spread carrier kept one, and takes that change from a state without it. The results include those changes, while the structures are the first cell's. Any other charge takes the change of the nearest one that was repeated. Counting from the valence-band top, the first cell alone gave (+1/−1) at 0.32 eV. A still larger cell might move (+1/−1) and the formation energy by up to as much again, either way.", "The level (+1/−1) takes more than one electron at once, but there the charge 0 lies 0.07 eV higher, so near that a negative U isn't shown.", "At a charge of −1, it has 7 Ge at 2.78 to 3.33 Å, where Ge had 4 Ge at 2.46 Å, and lies 1.1 Å off the site, and one Ge atom has moved 1.6 Å away from the defect's site. At a charge of +1, it has 5 Ge at 2.72 to 3.32 Å, where Ge had 4 Ge at 2.46 Å, and lies 1.2 Å off the site, and one Ge atom has moved 1.0 Å away from the defect's site.", "The level (+1/−1) lies so near the valence-band top that the charge +1 may not be stable.", "The formation energies count from the elements at 0 K, and not from a real growth, since a compound that limits that is held out so that predictions can be checked on it. So they don't tell how readily the defect forms, and may be below zero."], "on HSE06": ["Our DFT code then relaxed the perfect cell and four of the defect's structures in HSE06, on the same lattice. The perfect cell's atoms hardly moved. The valence-band top is the perfect cell's highest level, moved by HSE06's step from its k-point to the true top, and the gap of 0.8 eV is HSE06's by our DFT code.", "At each structure's end our DFT code searched for a lower electronic state, with the net spin free. The atoms were held in that search, so it can miss a state that is lower only once they have moved. For the states that count it found none more than 0.03 eV lower.", "With r²SCAN, VASP also relaxed the states that are stable or nearly so in a larger supercell, of 128 atoms whose images lie 16.1 Å apart, and corrected them likewise. That changed their energies by +0.90 eV at +1, +0.56 eV at 0 and +0.47 eV at −1. In that cell they and the perfect crystal were last relaxed with four k-points in place of one, which by itself changed their energies by up to 0.46 eV, except that a state with a trapped or a widely spread carrier kept one, and takes that change from a state without it. HSE06 wasn't run in that cell, and its energies at those charges are given the same changes. A still larger cell might move a level by up to as much again, either way. Any other charge takes the change of the nearest one that was repeated.", "As the Fermi level rises through the gap, the defect's charge goes from +1 to 0, then −1. (+1/0) lies 0.04 eV above the valence-band top and 0.72 eV below the conduction-band bottom. (0/−1) lies 0.13 eV above the valence-band top and 0.63 eV below the conduction-band bottom.", "Counting from the valence-band top, the study from r²SCAN's energies, in the same gap, has (+1/−1) at 0.11 eV.", "At a charge of −1, it has 7 Ge at 2.79 to 3.33 Å, where Ge had 4 Ge at 2.46 Å, and lies 1.2 Å off the site, and one Ge atom has moved 1.6 Å away from the defect's site. At a charge of 0, with one unpaired electron, it has 6 Ge at 2.75 to 3.24 Å, where Ge had 4 Ge at 2.46 Å, and lies 1.1 Å off the site, and one Ge atom has moved 1.3 Å away from the defect's site. At a charge of +1, it has 5 Ge at 2.73 to 3.32 Å, where Ge had 4 Ge at 2.46 Å, and lies 1.2 Å off the site, and one Ge atom has moved 1.0 Å away from the defect's site.", "The defect's own relaxation in HSE06 gained 0.01 eV at +1, 0.01 eV at 0, 0.01 eV at −1 and 0.01 eV at −2.", "The charge 0 is stable by only 0.04 eV, which is within this method's error, so it may not be stable at all. The level (+1/0) lies so near the valence-band top that the charge +1 may not be stable."], "on DD-RSH-CAM": ["Our DFT code then relaxed the perfect cell and four of the defect's structures in DD-RSH-CAM, on the same lattice. The perfect cell's atoms hardly moved. The valence-band top is the perfect cell's highest level, moved by DD-RSH-CAM's step from its k-point to the true top, and the gap of 0.7 eV is DD-RSH-CAM's by our DFT code. DD-RSH-CAM's share of exact exchange falls from 100% at short range to 6% at long range, which is the inverse of the crystal's electronic permittivity, and is half way between at 0.4 Å.", "A carrier is widely spread in the hybrid. In so small a cell such a hole's exchange with itself and the size correction tend to make its level too deep, and it may really be shallow.", "At each structure's end our DFT code searched for a lower electronic state, with the net spin free. The atoms were held in that search, so it can miss a state that is lower only once they have moved. For the states that count it found none more than 0.03 eV lower.", "With r²SCAN, VASP also relaxed the states that are stable or nearly so in a larger supercell, of 128 atoms whose images lie 16.1 Å apart, and corrected them likewise. That changed their energies by +0.90 eV at +1, +0.56 eV at 0 and +0.47 eV at −1. In that cell they and the perfect crystal were last relaxed with four k-points in place of one, which by itself changed their energies by up to 0.46 eV, except that a state with a trapped or a widely spread carrier kept one, and takes that change from a state without it. DD-RSH-CAM wasn't run in that cell, and its energies at those charges are given the same changes. A still larger cell might move a level by up to as much again, either way. Any other charge takes the change of the nearest one that was repeated.", "As the Fermi level rises through the gap, the defect's charge goes from +1 to 0, then −1. (+1/0) lies 0.00 eV above the valence-band top and 0.71 eV below the conduction-band bottom. (0/−1) lies 0.11 eV above the valence-band top and 0.60 eV below the conduction-band bottom.", "Counting from the valence-band top, the study from r²SCAN's energies, in HSE06's gap of 0.8 eV, has (+1/−1) at 0.11 eV. That puts (+1/−1) 0.65 eV below HSE06's conduction-band bottom.", "At a charge of −1, it has 7 Ge at 2.79 to 3.32 Å, where Ge had 4 Ge at 2.46 Å, and lies 1.2 Å off the site, and one Ge atom has moved 1.6 Å away from the defect's site. At a charge of 0, with one unpaired electron, it has 6 Ge at 2.76 to 3.22 Å, where Ge had 4 Ge at 2.46 Å, and lies 1.2 Å off the site, and one Ge atom has moved 1.3 Å away from the defect's site. At a charge of +1, it has 6 Ge at 2.74 to 3.31 Å, where Ge had 4 Ge at 2.46 Å, and lies 1.2 Å off the site, and one Ge atom has moved 1.0 Å away from the defect's site.", "The defect's own relaxation in DD-RSH-CAM gained 0.02 eV at +1, 0.03 eV at 0, 0.02 eV at −1 and 0.02 eV at −2. At a charge of 0 a carrier has a wide orbital, which in so small a cell gains up to 0.10 eV too much by exchange with itself, so it may be bound that much less.", "The charge 0 is stable by only 0.06 eV, which is within this method's error, so it may not be stable at all. The level (+1/0) lies so near the valence-band top that the charge +1 may not be stable."]}, "run_times": ["HSE06 single point, with a search for lower states, in our DFT code (54 atoms): 11 s on one H200.", "HSE06 relaxation, with a search for lower states, in our DFT code (54 atoms): 10 s on one H200.", "HSE06 band edges of the host in our DFT code (2 atoms): 9 s on 16 vCPUs (AMD EPYC).", "HSE06 relaxation, with a search for lower states, in our DFT code, 4 runs (54 atoms): 506 to 571 s each on 8 vCPUs (AMD EPYC, Intel Xeon).", "DD-RSH-CAM single point, with a search for lower states, in our DFT code (54 atoms): 21 s on one H200.", "DD-RSH-CAM relaxation, with a search for lower states, in our DFT code (54 atoms): 15 s on one H200.", "DD-RSH-CAM band edges of the host in our DFT code (2 atoms): 7 s on 16 vCPUs (AMD EPYC).", "DD-RSH-CAM relaxation, with a search for lower states, in our DFT code, 4 runs (54 atoms): 580 to 1,149 s each on 8 vCPUs (AMD EPYC, Intel Xeon).", "HSE06 single point of a reference in our DFT code, 2 runs (2 atoms): 19 to 37 s each on 8 vCPUs (AMD EPYC).", "r²SCAN single point, with a search for lower states, in our DFT code, 3 runs (54 atoms): 76 to 125 s each on 8 vCPUs (AMD EPYC, Intel Xeon).", "r²SCAN single point of a reference in our DFT code, 2 runs (2 atoms): 3 to 4 s each on 8 vCPUs (AMD EPYC)."]}